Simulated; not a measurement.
{"formula": "Nb2NiRuSn2", "space_group": "I-42d", "property": "dielectric response", "method": {"name": "r²SCAN perturbation theory, at 0 K", "program": "dft"}, "notes": ["In our tests on crystals that have gaps under 1.5 eV and no Pb or Bi, the electronic permittivity was up to 40% off.", "The indices and the reflectance, at normal incidence, hold well below the gap and above the vibrations, and the polarisability is by Clausius and Mossotti's relation. A single permittivity is a mean over directions, and the single index and the reflectance follow from the mean electronic permittivity. The principal indices are listed lowest first, and the birefringence is their spread.", "Tensors have x along a and y in the plane of a and b, and a Born tensor is that of the atom at its site's listed position, with a row for each direction of the field.", "The listed frequencies are harmonic, at Γ and transverse, with each degenerate set given once. Stability away from Γ wasn't calculated.", "The static permittivity is for a cell that keeps its shape, so it leaves out any part from a piezoelectric strain.", "The values leave out spin–orbit coupling.", "The remaining notes are on the crystal's structure and ground state.", "In an intermetallic compound, boride, carbide or silicide of a transition metal, the gap in r²SCAN can be too wide as well as too narrow."], "caution": "Some of these results are doubtful; see the notes after them.", "structure": {"cell": {"a": 6.085, "c": 12.134}, "sites": [["Nb", "8d", 0.2532, 0.25, 0.125], ["Ni", "4a", 0, 0, 0], ["Ru", "4b", 0, 0, 0.5], ["Sn", "8d", 0.7626, 0.25, 0.125]], "relaxed_in": "r²SCAN", "starting_structure": "a calculated one from the Open Quantum Materials Database"}, "values": {"static_permittivity": 35.4, "electronic_permittivity": 24.4, "ionic_permittivity": 10.9, "refractive_index": 4.94, "principal_refractive_indices": [4.94, 4.945, 4.945], "birefringence": 0.005, "reflectance_below_the_gap": 0.44, "electronic_polarisability_Å3_per_formula_unit": 23.8, "static_permittivity_tensor": [[35.0, 0, 0], [0, 35.0, 0], [0, 0, 36.1]], "electronic_permittivity_tensor": [[24.4, 0, 0], [0, 24.4, 0], [0, 0, 24.4]], "born_charges_e": [{"site": "Nb", "mean": 4.35, "tensor": [[4.19, 0, 0], [0, 4.4, -0.4], [0, -0.84, 4.45]]}, {"site": "Ni", "mean": -4.52, "tensor": [[-4.56, 0.14, 0], [-0.14, -4.56, 0], [0, 0, -4.43]]}, {"site": "Ru", "mean": -7.18, "tensor": [[-7.04, -0.05, 0], [0.05, -7.04, 0], [0, 0, -7.45]]}, {"site": "Sn", "mean": 1.5, "tensor": [[1.49, 0, 0], [0, 1.52, 0.02], [0, -0.2, 1.49]]}], "infrared_active_frequencies_cm-1": [101, 104, 139, 177, 179, 189, 195, 196, 211, 230, 232, 234, 241, 242], "permittivity_that_each_adds": [0.15, 0.03, 0.01, 0.02, 0.0, 0.01, 0.28, 0.41, 0.36, 0.62, 3.23, 5.05, 0.21, 0.56], "other_optical_frequencies_cm-1": [94, 107, 121, 132, 177, 221, 236, 237, 246, 248], "highest_polar_longitudinal_frequency_cm-1": 279}, "ground_state": {"method": "r²SCAN", "program": "dft", "energy_above_hull_meV_per_atom": 0, "magnetic_order": "none"}, "notes_on_the_results": {"notes": ["The k-mesh may be coarse for the vibrations. It wasn't refined further, since a small error in their forces would change the static permittivity by under 4%.", "The least direct gap is only 0.66 eV in r²SCAN, whose gaps are usually too narrow, so the electronic permittivity and the figures that grow with it may be too large. In our tests r²SCAN's ε∞ was 7% above measurement in GaAs, but 29% in Cu₂O, whose band edge has d states.", "Of the 10.9 that the ions add to the mean permittivity, 5.05 comes from the vibration at 234 cm⁻¹ (kinetic energy 58% Ni, 15% Nb, 15% Ru and 12% Sn) and 3.23 from that at 232 cm⁻¹ (43% Ru, 23% Nb, 18% Ni and 15% Sn). The lowest vibration that adds 0.1 or more is at 101 cm⁻¹ (65% Sn and 20% Nb), and adds 0.15. The polar vibrations' mean frequency, weighted by what each adds and taken over inverse squares, is 222 cm⁻¹.", "The lowest optical vibration's kinetic energy is 60% Sn and 40% Nb, and the highest one's 63% Ni and 36% Ru."], "on_the_method": {"known_error": "In our tests against measurements, in r²SCAN, electronic permittivities over 5, in transition metals' compounds, were typically 16% too high (12 crystals), and static ones from 20 to 40 were 16% off (20, mostly measured at room temperature)."}}, "run_times": {"this_property": ["r²SCAN DFPT Γ-point phonons, permittivity and Born charges with their ground state (12 atoms, 200 k-points, further k-points of its own for the field's response): 2.6 min on 16 vCPUs (AMD EPYC)."]}}